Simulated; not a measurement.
{"formula": "Ta3V3Pt2", "space_group": "R32", "property": "relaxed structure and formation energy", "method": {"name": "r²SCAN", "program": "our DFT code", "known_error": "On magnetic metals in our tests, it missed measured formation enthalpies by 0.08 eV per atom and volumes by 2% on average. Its competing phases and elements may have used any of our builds. Put on one zero, their energies agreed within 0.13 meV per atom in nine of ten, but about one magnetic run in fifty ended in another state."}, "notes": ["A learned potential took the relaxation's first steps, and DFT finished it. No distortion of lower symmetry was looked for, except any that an order of spins or orbitals brings, so the crystal may be unstable against one.", "The values with spin–orbit coupling rest on a further run, with no atom moved and the spins started along c. All the others leave it out. In our tests on six compounds, our DFT code and VASP differed by 0.01 eV per atom on average in the coupling's effect on the formation energy.", "The hull is built from a list of measured and predicted phases of these elements, in the same method. Most of those were relaxed by a learned potential and then loosely by DFT, which in a few left the potential's cell as it was.", "In our tests the cohesive energies of 22 transition metals missed by 0.4 eV per atom on average, and a compound carries its elements' errors in proportion.", "The states at the Fermi level are averaged over about 0.1 eV.", "The formation energy is relative to bcc Ta, bcc V and fcc Pt.", "Our list of phases has no other structure of this formula, so none was compared.", "r²SCAN can give a metal moments that are too large, or that the real one lacks, and can choose the wrong order."], "caution": "Some of these results are doubtful; see the notes after them.", "values": {"formation_energy_eV_per_atom": -0.47, "energy_above_hull_meV_per_atom": 6, "cohesive_energy_eV_per_atom": 6.63, "band_gap_eV": 0.0, "states_at_fermi_level_per_eV_per_atom": 0.77, "unenhanced_sommerfeld_coefficient_mJ_per_K2_per_mol_of_atoms": 1.81, "density_g_per_cm3": 14.45, "volume_Å3_per_atom": 15.6, "magnetic_order": "ferrimagnetic", "kind_of_order_is_decided_in_this_method": true, "net_moment_μB_per_formula_unit": 0.73, "formation_energy_with_spin_orbit_eV_per_atom": -0.485, "band_gap_with_spin_orbit_eV": 0.0, "states_at_fermi_level_with_spin_orbit_per_eV_per_atom": 0.79, "dimensions_of_bonding": 3, "is_polar": false, "nearest_neighbours_Å": {"Ta–V": 2.5, "Ta–Pt": 2.76}, "neighbours": {"Ta": "6 V (2 at 2.50, 2 at 3.00 and 2 at 3.12 Å), 4 Pt (2 at 2.76 and 2 at 2.81 Å) and 4 Ta (2 at 3.05 and 2 at 3.13 Å)", "V": "6 Ta (2 at 2.50, 2 at 3.00 and 2 at 3.12 Å), 4 Pt (2 at 2.79 and 2 at 2.82 Å) and 4 V (2 at 2.95 and 2 at 3.11 Å)", "Pt": "6 Ta (3 at 2.76 and 3 at 2.81 Å) and 6 V (3 at 2.79 and 3 at 2.82 Å) [icosahedron]"}, "lowest_mixture_of_other_formulas": [{"formula": "Ta3Pt", "space_group": "Pm-3n", "share_of_atoms": 0.5, "formation_energy_eV_per_atom": -0.46, "structure_is_by_analogy": true}, {"formula": "V3Pt", "space_group": "Pm-3n", "share_of_atoms": 0.5, "formation_energy_eV_per_atom": -0.492, "structure_is_from": "the Materials Project"}], "energy_above_that_mixture_meV_per_atom": 6}, "structure": {"cell": {"a": 7.043, "c": 8.716}, "sites": [["Ta", "9d", 0.2569, 0, 0], ["V", "9e", 0.7583, 0, 0.5], ["Pt", "6c", 0, 0, 0.247]], "relaxed_in": "r²SCAN", "before_relaxation": {"source": "a calculated one from the Open Quantum Materials Database", "space_group": "R32", "cell": {"a": 7.061, "c": 8.699}, "sites": [["Ta", "9d", 0.2543, 0, 0], ["V", "9e", 0.7564, 0, 0.5], ["Pt", "6c", 0, 0, 0.251]]}}, "notes_on_the_results": {"notes": ["A non-collinear magnetic order, of which none was calculated, is likely to be lower."]}, "run_times": {"relaxation_and_ground_state": ["The learned potential PET-OMat, first guess at the structure, which DFT may not use (8 atoms): 9 s on 4 vCPUs (Intel Xeon).", "Our DFT code, r²SCAN single point, 5 runs (8 atoms): from 12 s (108 k-points, spin-polarised) to 32 s (686 k-points, spin-polarised) on 4 vCPUs (AMD EPYC), summing to 98 s.", "Our DFT code, r²SCAN single point, 9 runs (spin-polarised): from 16 s (8 atoms, 500 k-points, light settings) to 58 s (16 atoms, 216 k-points, light settings) on 16 vCPUs (AMD EPYC), summing to 5.2 min.", "Our DFT code, r²SCAN relaxation, 2 runs (8 atoms, 500 k-points, spin-polarised): 18 s (5 steps) and 34 s (4 steps) on 16 vCPUs (AMD EPYC).", "Our DFT code, r²SCAN single point (16 atoms, 216 k-points, spin-polarised, light settings): 65 s on 16 vCPUs (AMD EPYC).", "Our DFT code, r²SCAN single point with band energies (8 atoms, 700 k-points, bands at 496 k-points, spin-polarised): 48 s on 16 vCPUs (AMD EPYC).", "Our DFT code, r²SCAN single point with density of states (8 atoms, 128 k-points, 1,024-point k-mesh for the density of states, spin-polarised): 31 s on 16 vCPUs (AMD EPYC).", "Our DFT code, r²SCAN+SOC single point with density of states (8 atoms, 128 k-points, 1,024-point k-mesh for the density of states): 80 s on 16 vCPUs (AMD EPYC).", "Together these used 2.7 vCPU-hours."]}}